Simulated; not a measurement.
{"series": "GaN with 4 X on cation sites, in a cell of 48 formula units, as a film at -3% strain", "what_changes": "the element X", "about": "These values are gathered from the members' own records, and the series may have further members that aren't given here. A pair of members is compared in the methods that have both. The methods disagree on it if two put it in opposite orders, each by more than any stated margin, and it's otherwise too close to tell if one is within that margin. Signs are counted likewise. A percentage is null where the mean size is within the margin. Agreement between methods doesn't show that they're right.", "quantities": [{"quantity": "the wurtzite phase's gap, in eV", "methods_and_checks": ["DFT, from structures that the learned potential PET-MAD proposed. Each semilocal functional has its own relaxations, and any other method is a single point on those of r²SCAN+rVV10. A film is a bulk cell, strained from its own composition's stress-free wurtzite phase. The gap counts a defect's level. The nearest checks against measurements follow. The HSE06 gap, against AlScN, AlBN, AlYN and ZnMgO films: 12% off on 13 values (mark 10%); the changes are 39% off; 7 of 8 go the right way. This missed our marks."], "members": [{"member": "Sc", "r²SCAN+rVV10": 2.64, "r²SCAN": 2.65, "PBEsol": 2.16, "LDA": 2.39, "HSE06": 3.54}, {"member": "B", "r²SCAN+rVV10": 2.64, "r²SCAN": 2.64, "PBEsol": 2.15, "LDA": 2.38, "HSE06": 3.58}, {"member": "Y", "r²SCAN+rVV10": 2.45, "r²SCAN": 2.45, "PBEsol": 1.98, "LDA": 2.19, "HSE06": 3.33}, {"member": "Gd", "r²SCAN+rVV10": 2.42, "r²SCAN": 2.42, "PBEsol": 1.95, "LDA": 2.17, "HSE06": 3.3}, {"member": "La", "r²SCAN+rVV10": 1.97, "r²SCAN": 1.98, "PBEsol": 1.52, "LDA": 1.69, "HSE06": 2.9}, {"member": "Lu", "r²SCAN+rVV10": 2.5, "r²SCAN": 2.51, "PBEsol": 2.03, "LDA": 2.26, "HSE06": 3.39}, {"member": "In", "r²SCAN+rVV10": 2.1, "r²SCAN": 2.11, "PBEsol": 1.64, "LDA": 1.85, "HSE06": 3.0}], "agreement": {"margin": 0.03, "all methods": {"on_each_member's_sign": {"agree": 7, "disagree": 0}, "on_each_pair's_order": {"agree": 19, "disagree": 0, "too_close_to_tell": 2}}, "r²SCAN against r²SCAN+rVV10": {"on_each_member's_sign": {"agree": 7, "disagree": 0}, "on_each_pair's_order": {"agree": 19, "disagree": 0, "too_close_to_tell": 2}, "mean_difference": 0.00571, "mean_absolute_difference_as_percent_of_the_mean_size": 0.2, "mean_absolute_difference_in_changes_between_members_as_percent_of_their_mean_size": 1.9}, "PBEsol against r²SCAN+rVV10": {"on_each_member's_sign": {"agree": 7, "disagree": 0}, "on_each_pair's_order": {"agree": 19, "disagree": 0, "too_close_to_tell": 2}, "mean_difference": -0.47, "mean_absolute_difference_as_percent_of_the_mean_size": 19.7, "mean_absolute_difference_in_changes_between_members_as_percent_of_their_mean_size": 5.0}, "LDA against r²SCAN+rVV10": {"on_each_member's_sign": {"agree": 7, "disagree": 0}, "on_each_pair's_order": {"agree": 19, "disagree": 0, "too_close_to_tell": 2}, "mean_difference": -0.256, "mean_absolute_difference_as_percent_of_the_mean_size": 10.7, "mean_absolute_difference_in_changes_between_members_as_percent_of_their_mean_size": 4.7}, "HSE06 against r²SCAN+rVV10": {"on_each_member's_sign": {"agree": 7, "disagree": 0}, "on_each_pair's_order": {"agree": 19, "disagree": 0, "too_close_to_tell": 2}, "mean_difference": 0.903, "mean_absolute_difference_as_percent_of_the_mean_size": 37.8, "mean_absolute_difference_in_changes_between_members_as_percent_of_their_mean_size": 9.1}}}, {"quantity": "the barrier to uniform reversal by the layered hexagonal structure, in meV per formula unit", "methods_and_checks": ["DFT, from structures that the learned potential PET-MAD proposed. Each semilocal functional has its own relaxations, and any other method is a single point on those of r²SCAN+rVV10. A film is a bulk cell, strained from its own composition's stress-free wurtzite phase. A barrier is its top over the starting state, so it leaves out the larger climb from any lower structure on the way. Barriers have no measured values. The nearest checks against measurements follow, for r²SCAN+rVV10. The steepest slope of a uniform reversal's energy against its polarisation, in stress-free cells, against alloy films' coercive fields: 4.0 times as large on 9 values (mark 50%). This missed our marks. In clamped AlScN it's 6 times. Films switch by nuclei and moving walls. That slope's relative changes, against those of coercive fields: the changes are 39% off; 12 of 14 go the right way. This met our marks."], "members": [{"member": "Sc", "r²SCAN+rVV10": 658.1, "r²SCAN": 630.7, "PBEsol": 619.1, "LDA": 656.8, "HSE06": 633.0}, {"member": "B", "r²SCAN+rVV10": 567.5, "r²SCAN": 532.6, "PBEsol": 540.7, "LDA": 582.1, "HSE06": 530.4}, {"member": "Y", "r²SCAN+rVV10": 620.4, "r²SCAN": 584.9, "PBEsol": 584.0, "LDA": 619.5, "HSE06": 599.3}, {"member": "Gd", "r²SCAN+rVV10": 599.7, "r²SCAN": 570.1, "PBEsol": 565.2, "LDA": 602.1, "HSE06": 569.5}, {"member": "La", "r²SCAN+rVV10": 560.3, "r²SCAN": 531.0, "PBEsol": 528.9, "LDA": 561.6, "HSE06": 536.6}, {"member": "Lu", "r²SCAN+rVV10": 639.3, "r²SCAN": 611.9, "PBEsol": 601.4, "LDA": 639.3, "HSE06": 612.5}, {"member": "In", "r²SCAN+rVV10": 687.8, "r²SCAN": 660.5, "PBEsol": 647.3, "LDA": 686.9, "HSE06": 665.6}], "agreement": {"margin": 2.0, "all methods": {"on_each_member's_sign": {"agree": 7, "disagree": 0}, "on_each_pair's_order": {"agree": 20, "disagree": 1}}, "r²SCAN against r²SCAN+rVV10": {"on_each_member's_sign": {"agree": 7, "disagree": 0}, "on_each_pair's_order": {"agree": 20, "disagree": 0, "too_close_to_tell": 1}, "mean_difference": -30.2, "mean_absolute_difference_as_percent_of_the_mean_size": 4.9, "mean_absolute_difference_in_changes_between_members_as_percent_of_their_mean_size": 6.9}, "PBEsol against r²SCAN+rVV10": {"on_each_member's_sign": {"agree": 7, "disagree": 0}, "on_each_pair's_order": {"agree": 21, "disagree": 0}, "mean_difference": -35.2, "mean_absolute_difference_as_percent_of_the_mean_size": 5.7, "mean_absolute_difference_in_changes_between_members_as_percent_of_their_mean_size": 9.9}, "LDA against r²SCAN+rVV10": {"on_each_member's_sign": {"agree": 7, "disagree": 0}, "on_each_pair's_order": {"agree": 21, "disagree": 0}, "mean_difference": 2.17, "mean_absolute_difference_as_percent_of_the_mean_size": 0.5, "mean_absolute_difference_in_changes_between_members_as_percent_of_their_mean_size": 9.4}, "HSE06 against r²SCAN+rVV10": {"on_each_member's_sign": {"agree": 7, "disagree": 0}, "on_each_pair's_order": {"agree": 20, "disagree": 1}, "mean_difference": -26.6, "mean_absolute_difference_as_percent_of_the_mean_size": 4.3, "mean_absolute_difference_in_changes_between_members_as_percent_of_their_mean_size": 11.1}}}, {"quantity": "the barrier on the lowest free path found, in meV per formula unit", "methods_and_checks": ["DFT, from structures that the learned potential PET-MAD proposed. Each semilocal functional has its own relaxations, and any other method is a single point on those of r²SCAN+rVV10. A film is a bulk cell, strained from its own composition's stress-free wurtzite phase. A barrier is its top over the starting state, so it leaves out the larger climb from any lower structure on the way. On a free path the rows of atoms needn't reverse in step, so its barrier depends on the cell's size. The main method is r²SCAN+rVV10. The other methods have only the saddle that is highest in the main one. Barriers have no measured values. The nearest checks against measurements follow, for r²SCAN+rVV10. The steepest slope of a uniform reversal's energy against its polarisation, in stress-free cells, against alloy films' coercive fields: 4.0 times as large on 9 values (mark 50%). This missed our marks. In clamped AlScN it's 6 times. Films switch by nuclei and moving walls. That slope's relative changes, against those of coercive fields: the changes are 39% off; 12 of 14 go the right way. This met our marks."], "members": [{"member": "Sc", "r²SCAN+rVV10": 123.2, "r²SCAN": 115.4, "PBEsol": 115.0, "LDA": 123.9, "HSE06": 111.6}, {"member": "B", "r²SCAN+rVV10": 129.6, "r²SCAN": 121.3, "PBEsol": 124.2, "LDA": 134.3, "HSE06": 118.8}, {"member": "Y", "r²SCAN+rVV10": 108.9, "r²SCAN": 102.3, "PBEsol": 102.5, "LDA": 110.0, "HSE06": 99.6}, {"member": "Gd", "r²SCAN+rVV10": 107.8, "r²SCAN": 101.0, "PBEsol": 101.3, "LDA": 108.8, "HSE06": 97.8}, {"member": "La", "r²SCAN+rVV10": 94.4, "r²SCAN": 86.8, "PBEsol": 88.3, "LDA": 95.8, "HSE06": 83.2}, {"member": "Lu", "r²SCAN+rVV10": 117.9, "r²SCAN": 110.2, "PBEsol": 110.4, "LDA": 119.2, "HSE06": 105.7}, {"member": "In", "r²SCAN+rVV10": 134.5, "r²SCAN": 126.3, "PBEsol": 126.0, "LDA": 135.5, "HSE06": 123.2}], "agreement": {"margin": 2.0, "all methods": {"on_each_member's_sign": {"agree": 7, "disagree": 0}, "on_each_pair's_order": {"agree": 19, "disagree": 0, "too_close_to_tell": 2}}, "r²SCAN against r²SCAN+rVV10": {"on_each_member's_sign": {"agree": 7, "disagree": 0}, "on_each_pair's_order": {"agree": 20, "disagree": 0, "too_close_to_tell": 1}, "mean_difference": -7.57, "mean_absolute_difference_as_percent_of_the_mean_size": 6.5, "mean_absolute_difference_in_changes_between_members_as_percent_of_their_mean_size": 4.5}, "PBEsol against r²SCAN+rVV10": {"on_each_member's_sign": {"agree": 7, "disagree": 0}, "on_each_pair's_order": {"agree": 19, "disagree": 0, "too_close_to_tell": 2}, "mean_difference": -6.94, "mean_absolute_difference_as_percent_of_the_mean_size": 6.0, "mean_absolute_difference_in_changes_between_members_as_percent_of_their_mean_size": 8.2}, "LDA against r²SCAN+rVV10": {"on_each_member's_sign": {"agree": 7, "disagree": 0}, "on_each_pair's_order": {"agree": 19, "disagree": 0, "too_close_to_tell": 2}, "mean_difference": 1.6, "mean_absolute_difference_as_percent_of_the_mean_size": 1.4, "mean_absolute_difference_in_changes_between_members_as_percent_of_their_mean_size": 7.4}, "HSE06 against r²SCAN+rVV10": {"on_each_member's_sign": {"agree": 7, "disagree": 0}, "on_each_pair's_order": {"agree": 20, "disagree": 0, "too_close_to_tell": 1}, "mean_difference": -10.9, "mean_absolute_difference_as_percent_of_the_mean_size": 9.4, "mean_absolute_difference_in_changes_between_members_as_percent_of_their_mean_size": 7.0}}}, {"quantity": "the polarisation that reverses by the layered hexagonal structure, in μC/cm²", "methods_and_checks": ["DFT, from structures that the learned potential PET-MAD proposed. Each semilocal functional has its own relaxations, and any other method is a single point on those of r²SCAN+rVV10. A film is a bulk cell, strained from its own composition's stress-free wurtzite phase. The nearest checks against measurements follow, for r²SCAN+rVV10. The polarisation, against the remanent one of AlScN, AlBN, AlYN, AlGdN, GaScN and ZnMgO films: 7% off on 15 values (mark 10%); the changes are 37% off; 6 of 6 go the right way. This met our marks."], "members": [{"member": "Sc", "r²SCAN+rVV10": 143.7, "r²SCAN": 142.7, "PBEsol": 143.3, "LDA": 146.4}, {"member": "B", "r²SCAN+rVV10": 150.8, "r²SCAN": 149.6, "PBEsol": 150.6, "LDA": 154.0}, {"member": "Y", "r²SCAN+rVV10": 141.0, "r²SCAN": 140.0, "PBEsol": 140.6, "LDA": 143.7}, {"member": "Gd", "r²SCAN+rVV10": 140.6, "r²SCAN": 139.7, "PBEsol": 140.2, "LDA": 143.3}, {"member": "La", "r²SCAN+rVV10": 139.8, "r²SCAN": 138.7, "PBEsol": 139.3, "LDA": 142.5}, {"member": "Lu", "r²SCAN+rVV10": 142.0, "r²SCAN": 141.1, "PBEsol": 141.6, "LDA": 144.8}, {"member": "In", "r²SCAN+rVV10": 144.6, "r²SCAN": 143.5, "PBEsol": 144.1, "LDA": 147.3}], "agreement": {"margin": 0.3, "all methods": {"on_each_member's_sign": {"agree": 7, "disagree": 0}, "on_each_pair's_order": {"agree": 20, "disagree": 0, "too_close_to_tell": 1}}, "r²SCAN against r²SCAN+rVV10": {"on_each_member's_sign": {"agree": 7, "disagree": 0}, "on_each_pair's_order": {"agree": 20, "disagree": 0, "too_close_to_tell": 1}, "mean_difference": -1.03, "mean_absolute_difference_as_percent_of_the_mean_size": 0.7, "mean_absolute_difference_in_changes_between_members_as_percent_of_their_mean_size": 3.2}, "PBEsol against r²SCAN+rVV10": {"on_each_member's_sign": {"agree": 7, "disagree": 0}, "on_each_pair's_order": {"agree": 21, "disagree": 0}, "mean_difference": -0.4, "mean_absolute_difference_as_percent_of_the_mean_size": 0.3, "mean_absolute_difference_in_changes_between_members_as_percent_of_their_mean_size": 2.5}, "LDA against r²SCAN+rVV10": {"on_each_member's_sign": {"agree": 7, "disagree": 0}, "on_each_pair's_order": {"agree": 21, "disagree": 0}, "mean_difference": 2.79, "mean_absolute_difference_as_percent_of_the_mean_size": 1.9, "mean_absolute_difference_in_changes_between_members_as_percent_of_their_mean_size": 3.9}}}]}